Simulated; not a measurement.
{"formula": "Ba2BN2Cl", "space_group": "R-3m", "property": "spin–orbit splittings at the band edges", "method": {"name": "r²SCAN with spin–orbit coupling", "program": "dft", "known_error": "In our tests on 11 semiconductors with no atom heavier than tellurium, r²SCAN's split-off energies were typically 5% under the measured ones (in Carrier and Wei, arXiv:cond-mat/0403409), while its gaps are usually too narrow, and its spin splittings have had only one test against measurement (Sakano et al., arXiv:1205.3005)."}, "notes": ["The bands, and so the gap, were made self-consistent with spin–orbit coupling, with no atom moved.", "The crystal has an inversion, which with time reversal keeps every level twofold, so no band's spins are split.", "Coordinates of k are in the reciprocal axes of the conventional cell.", "The remaining notes are on the crystal's structure and ground state.", "The gap in r²SCAN is typically 20 to 30% too narrow, by our tests."], "values": {"r²SCAN_gap_without_the_coupling_eV": 2.64, "r²SCAN_gap_with_the_coupling_eV": 2.64, "valence_top_at": "zone-boundary point k = (0.5, 0, 0.5)", "conduction_bottom_at": "Γ", "valence_spin_splitting_meV": 0, "valence_spin_splitting_coefficient_α_eV_Å": 0, "conduction_spin_splitting_meV": 0, "conduction_spin_splitting_coefficient_α_eV_Å": 0}, "structure": {"cell": {"a": 4.366, "c": 26.612}, "sites": [["Ba", "6c", 0, 0, 0.25], ["B", "3a", 0, 0, 0], ["N", "6c", 0, 0, 0.0504], ["Cl", "3b", 0, 0, 0.5]], "relaxed_in": "r²SCAN", "starting_structure": "a calculated one from the Open Quantum Materials Database"}, "ground_state": {"method": "r²SCAN", "program": "dft", "energy_above_hull_meV_per_atom": 0, "magnetic_order": "none"}, "notes_on_the_results": {"notes": ["Without the coupling, neither edge is a threefold level that lies clear of the other bands, so no split-off energy is given."]}, "run_times": {"this_property": ["r²SCAN+SOC single point with band energies (6 atoms, 64 k-points, with a search for the band edges over many further k-points): 6 s on 16 vCPUs (Intel Xeon)."]}}